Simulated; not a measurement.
{"formula": "Au2AgGe", "space_group": "P4/mmm", "property": "relaxed structure and formation energy", "method": {"name": "r²SCAN", "program": "dft", "known_error": "On alloys and other crystals with few anions or none in our tests, it missed measured formation enthalpies by 0.05 eV per atom and volumes by 1.5% on average. Its competing phases and elements may have used any of our builds. Put on one zero, their energies agreed within 0.13 meV per atom in nine of ten, but about one magnetic run in fifty ended in another state."}, "notes": ["A learned potential took the relaxation's first steps, and DFT finished it. No distortion of lower symmetry was looked for, except any that an order of spins or orbitals brings, so the crystal may be unstable against one.", "The values with spin–orbit coupling rest on a further run, with no atom moved. All the others leave it out.", "The hull is built from a list of measured and predicted phases of these elements, in the same method. Most of those were relaxed by a learned potential and then loosely by DFT, which in a few left the potential's cell as it was.", "In our tests the cohesive energies of 22 transition metals missed by 0.4 eV per atom on average, and a compound carries its elements' errors in proportion.", "The states at the Fermi level are averaged over about 0.1 eV.", "The formation energy is relative to fcc Au, fcc Ag and diamond Ge.", "Our list of phases has no other structure of this formula, so none was compared."], "values": {"formation_energy_eV_per_atom": 0.078, "energy_above_hull_meV_per_atom": 128, "cohesive_energy_eV_per_atom": 3.32, "band_gap_eV": 0.0, "states_at_fermi_level_per_eV_per_atom": 0.29, "unenhanced_sommerfeld_coefficient_mJ_per_K2_per_mol_of_atoms": 0.68, "density_g_per_cm3": 13.43, "volume_Å3_per_atom": 17.75, "magnetic_order": "none", "formation_energy_with_spin_orbit_eV_per_atom": 0.081, "band_gap_with_spin_orbit_eV": 0.0, "states_at_fermi_level_with_spin_orbit_per_eV_per_atom": 0.3, "dimensions_of_bonding": 3, "is_polar": false, "nearest_neighbours_Å": {"Au–Au": 2.86, "Ag–Ge": 2.87, "Au–Ge": 2.87}, "neighbours": {"Au": "2 Au at 2.86 and 2.88 Å, 4 Ge at 2.87 Å and 4 Ag at 2.87 Å", "Ag": "2 Ge at 2.87 Å and 8 Au at 2.87 Å", "Ge": "8 Au at 2.87 Å and 2 Ag at 2.87 Å"}, "shortest_distances_of_other_pairs_Å": {"Ag–Ag": 3.52, "Ge–Ge": 3.52}, "lowest_mixture_of_other_formulas": [{"formula": "Ag2Au3", "space_group": "P4/m", "share_of_atoms": 0.417, "formation_energy_eV_per_atom": -0.071, "structure_is_from": "OQMD"}, {"formula": "AgAu3", "space_group": "Pm-3m", "share_of_atoms": 0.333, "formation_energy_eV_per_atom": -0.06, "structure_is_from": "the Materials Project"}, {"formula": "Ge", "share_of_atoms": 0.25}], "energy_above_that_mixture_meV_per_atom": 128}, "structure": {"cell": {"a": 3.517, "c": 5.74}, "sites": [["Au", "2g", 0, 0, 0.251], ["Ag", "1c", 0.5, 0.5, 0], ["Ge", "1d", 0.5, 0.5, 0.5]], "relaxed_in": "r²SCAN", "before_relaxation": {"source": "a calculated one from the Alexandria database", "space_group": "P4/mmm", "cell": {"a": 3.567, "c": 5.761}, "sites": [["Au", "2g", 0, 0, 0.2503], ["Ag", "1c", 0.5, 0.5, 0], ["Ge", "1d", 0.5, 0.5, 0.5]]}}, "notes_on_the_results": {"notes": ["No lower state came from starting with parallel spins."]}, "run_times": {"relaxation_and_ground_state": ["The learned potential PET-MAD, first guess at the structure, which DFT may not use (4 atoms): 11 s on 4 vCPUs (Intel Xeon).", "r²SCAN single point, 4 runs (4 atoms): from 4 s (128 k-points, spin-polarised) to 8 s (432 k-points, spin-polarised, light settings) on 4 vCPUs (Intel Xeon), summing to 25 s.", "r²SCAN relaxation (4 atoms, 512 k-points, 5 steps): 14 s on 4 vCPUs (Intel Xeon).", "r²SCAN relaxation (4 atoms, 3,072 k-points, 6 steps): 10 s on 16 vCPUs (Intel Xeon).", "r²SCAN single point with band energies (4 atoms, 640 k-points, bands at 270 k-points): 9 s on 4 vCPUs (Intel Xeon).", "r²SCAN single point with density of states (4 atoms, 2,000 k-points): 21 s on 4 vCPUs (Intel Xeon).", "r²SCAN+SOC single point with density of states (4 atoms, 2,000 k-points): 9 s on 16 vCPUs (AMD EPYC).", "Together these used 10 vCPU-minutes."]}}